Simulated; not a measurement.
{"formula": "Pt4B", "space_group": "Ccce", "property": "Bader charges", "method": {"name": "r²SCAN, with Bader's analysis of the density", "program": "our DFT code", "known_error": "In our tests on over 100 crystals, our DFT code's and VASP's mean charges of an element differed by 0.01 e in the median, and by about 0.3 e at most, in perchlorates, where our DFT code's match a calculation with all the electrons."}, "notes": ["A Bader charge is not an oxidation state: in a salt it's usually smaller, and in an alloy it also counts how the atoms share the space.", "Our own script averages the atoms' charges, and gives any maximum of the density on a bond between two like atoms of a non-metal or metalloid to those atoms.", "Electrons between the atoms, as in an electride, count as an atom's unless the density has a maximum there.", "The values leave out spin–orbit coupling."], "structure": {"origin_choice": 2, "cell": {"a": 5.532, "b": 10.147, "c": 5.092}, "sites": [["Pt", "16i", 0.1285, 0.1193, 0.514], ["B", "4a", 0, 0.25, 0.25]], "relaxed_in": "r²SCAN", "starting_structure": "a calculated one from the Alexandria database"}, "values": {"mean_charges_e": {"Pt": -0.23, "B": 0.91}, "mean_basin_volumes_Å3": {"Pt": 16.7, "B": 4.6}}, "ground_state": {"method": "r²SCAN", "program": "our DFT code", "energy_above_hull_meV_per_atom": 82, "magnetic_order": "none"}, "notes_on_the_results": {"notes": ["The remaining notes are on the crystal's structure and ground state.", "Another structure of this formula, one from our own calculations in space group Pmma, lies 65 meV per atom below the crystal."]}, "run_times": {"this_property": ["Our DFT code, r²SCAN single point with Bader charges (10 atoms, 640 k-points): 77 s on 4 vCPUs (Intel Xeon)."]}}